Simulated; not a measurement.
{"formula": "Rb3ICl2", "space_group": "P-3m1", "property": "spin–orbit splittings at the band edges", "method": {"name": "r²SCAN with spin–orbit coupling", "program": "dft", "known_error": "In our tests on 11 semiconductors with no atom heavier than tellurium, r²SCAN's split-off energies were typically 5% under the measured ones (in Carrier and Wei, arXiv:cond-mat/0403409), while its gaps are usually too narrow, and its spin splittings have had only one test against measurement (Sakano et al., arXiv:1205.3005)."}, "notes": ["The bands, and so the gap, were made self-consistent with spin–orbit coupling, with no atom moved.", "The crystal has an inversion, which with time reversal keeps every level twofold, so no band's spins are split.", "The remaining notes are on the crystal's structure and ground state.", "The gap of a halide in r²SCAN+rVV10 is typically 25 to 35% too narrow, by our tests.", "With spin–orbit coupling a gap in r²SCAN+rVV10 is usually too narrow, so it needn't be nearer the real one than the gap without."], "caution": "Some of these results are doubtful; see the notes after them.", "structure": {"cell": {"a": 4.799, "c": 11.776}, "sites": [["Rb", "1a", 0, 0, 0], ["Rb", "2d", "1/3", "2/3", 0.3059], ["I", "1b", 0, 0, 0.5], ["Cl", "2d", "1/3", "2/3", 0.8473]], "relaxed_in": "r²SCAN+rVV10", "starting_structure": "a calculated one from the Open Quantum Materials Database"}, "values": {"r²SCAN_gap_without_the_coupling_eV": 4.31, "r²SCAN_gap_with_the_coupling_eV": 4.01, "valence_top_at": "Γ", "conduction_bottom_at": "Γ", "valence_spin_splitting_meV": 0, "valence_spin_splitting_coefficient_α_eV_Å": 0, "conduction_spin_splitting_meV": 0, "conduction_spin_splitting_coefficient_α_eV_Å": 0}, "ground_state": {"method": "r²SCAN+rVV10", "program": "dft", "energy_above_hull_meV_per_atom": 15, "magnetic_order": "none"}, "notes_on_the_results": {"notes": ["Without the coupling, the valence edge at Γ has three levels within 672 meV. With it, the second pair of levels there lies 390 meV lower than the first, and the third 1.25 eV lower. The closest fit to one threefold level has a split-off energy of 874 meV. That doesn't count as a value, since levels so far apart may be unrelated, and fit by chance.", "Without the coupling, the conduction edge isn't a threefold level that lies clear of the other bands, so it gets no split-off energy."]}, "run_times": {"this_property": ["r²SCAN single point, 2 runs (6 atoms): 6 s (50 k-points) and 10 s (243 k-points) on 4 vCPUs (Intel Xeon).", "r²SCAN single point with band energies, 2 runs (6 atoms, 50 k-points): 6 s (bands at 3 k-points) and 11 s (bands at 51 k-points) on 4 vCPUs (Intel Xeon).", "r²SCAN+SOC single point with band energies (6 atoms, 50 k-points, with a search for the band edges over many further k-points): 5 s on 16 vCPUs (Intel Xeon).", "Together these used 3.5 vCPU-minutes."]}}